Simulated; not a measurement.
{"material": "amorphous Si₉₃Mg₇ oxynitride with 40% N", "nominal_atomic_percent": {"Mg": 2.68, "N": 24.66, "O": 37.0, "Si": 35.65}, "how_its_cells_were_made": "The learned potential PET-MAD-S 1.6 cooled 6 melts of about 100 atoms (starting temperature 3900 to 4200 K) at 87 to 92 K/ps, with its pressure corrected to DFT's, to 45% of their starting temperature, and then to 300 K in a few ps. VASP, in r²SCAN+rVV10 without spin, then relaxed each glass's atoms and volume at 0 K. Springs kept the hot anions from pairing. So fast a quench leaves more disorder than a real glass has, and the composition may really crystallise or unmix.", "cell": "Number 6 of 6. One cell's values scatter about the glass's.", "atoms_in_the_cell": {"Mg": 3, "N": 26, "O": 38, "Si": 37}, "structure": {"method": "A learned potential's quench, last relaxed in r²SCAN+rVV10 by our DFT code.", "cubic_cell_side_angstrom": 11.107, "positions_angstrom": {"Mg": [[4.6, 8.69, 2.03], [7.54, 6.05, 10.37], [5.27, 9.01, 4.91]], "N": [[8.72, 3.33, 6.3], [6.3, 1.52, 4.51], [9.69, 9.5, 3.42], [10.64, 4.86, 1.51], [10.89, 3.49, 9.13], [8.13, 10.76, 5.37], [3.79, 2.01, 5.9], [5.73, 4.1, 5.3], [3.89, 2.37, 3.52], [0.65, 8.24, 7.95], [9.06, 7.29, 0.13], [4.42, 5.62, 7.15], [3.24, 7.31, 9.06], [4.57, 3.11, 8.49], [1.84, 3.05, 7.35], [5.54, 10.4, 6.41], [7.92, 5.09, 0.98], [9.93, 6.72, 2.84], [10.63, 9.71, 0.72], [7.69, 9.76, 0.38], [1.84, 8.72, 10.43], [5.93, 3.2, 2.11], [8.21, 7.97, 4.67], [10.54, 9.89, 6.71], [6.66, 9.66, 3.15], [5.7, 7.03, 5.23]], "O": [[6.25, 10.4, 9.18], [9.48, 0.95, 7.42], [3.8, 9.97, 8.71], [1.51, 5.85, 3.12], [9.15, 5.02, 9.53], [1.91, 8.97, 5.56], [0.37, 10.67, 9.35], [0.97, 2.57, 1.0], [1.88, 0.05, 0.44], [3.57, 2.08, 0.86], [5.62, 10.9, 0.92], [0.67, 6.07, 9.39], [4.81, 8.87, 10.88], [8.12, 5.51, 5.52], [3.79, 7.02, 2.18], [7.97, 3.43, 3.32], [7.71, 0.91, 2.21], [5.52, 8.18, 8.01], [10.37, 5.4, 7.13], [6.89, 5.81, 3.23], [3.46, 4.48, 1.91], [1.3, 2.43, 4.23], [9.44, 9.17, 9.38], [9.53, 2.72, 0.25], [10.42, 0.99, 5.01], [1.22, 9.25, 2.98], [2.0, 1.91, 9.85], [10.25, 2.61, 2.83], [5.59, 5.83, 9.33], [10.88, 7.6, 5.21], [3.59, 5.43, 4.42], [2.3, 0.15, 4.47], [6.95, 1.52, 7.06], [0.24, 0.43, 2.62], [8.29, 2.54, 9.06], [3.8, 9.31, 3.69], [6.86, 4.47, 7.68], [10.6, 4.76, 4.54]], "Si": [[0.01, 1.59, 3.7], [3.13, 5.77, 2.86], [9.65, 0.06, 6.05], [6.14, 9.99, 10.73], [4.21, 3.06, 2.02], [0.88, 10.09, 10.81], [4.66, 6.84, 8.3], [10.69, 9.57, 8.4], [10.63, 5.15, 8.72], [3.46, 2.74, 7.36], [3.46, 8.83, 9.86], [11.07, 5.48, 3.07], [8.38, 2.12, 7.5], [2.31, 9.67, 4.13], [9.21, 8.93, 11.04], [7.22, 4.17, 6.13], [9.67, 4.7, 5.83], [5.01, 2.6, 4.81], [2.12, 1.66, 0.34], [4.78, 5.64, 5.47], [5.28, 9.83, 7.95], [7.16, 6.68, 4.57], [10.63, 3.19, 1.38], [1.2, 2.73, 8.77], [8.07, 9.6, 4.1], [9.31, 6.08, 1.3], [9.37, 3.36, 9.91], [6.66, 0.44, 5.84], [10.96, 9.99, 2.4], [2.72, 1.7, 4.54], [7.01, 2.13, 3.05], [7.14, 4.48, 2.3], [7.01, 10.6, 1.79], [0.5, 8.61, 6.28], [1.54, 7.46, 9.18], [5.31, 4.53, 8.21], [9.79, 7.88, 4.02]]}}, "density": {"method": "The volume that VASP's r²SCAN+rVV10 gave after the learned potential's quench.", "known_error": "It was 4% from the measured density (root mean square) in 45 oxide glasses and dense films.", "g_per_cm3": 2.53}, "thermal_conductivity": {"method": "Calculated by the harmonic theory of Allen and Feldman, in r²SCAN+rVV10 without spin, by our plane-wave PAW DFT code. That relaxed the cell's atoms again at its volume, to 0.003 eV/Å, and found its force constants by perturbation theory, at 500 eV and Γ. They were interpolated to 4×4×4 wavevectors, with the long-ranged forces of the Born charges. A mode's diffusivity sums its couplings to the others by the heat flux, and we gave that sum's delta function a Gaussian's standard deviation of 1.6 meV, which is four spacings of the lower half of the modes. The modes have Bose–Einstein statistics, and the structure is frozen at every temperature. Anharmonicity, the long free paths of sound waves, any electrons' heat and a film's interfaces are left out.", "known_error": "It usually reads low, and it failed its check on films. For about 55 bulk oxide glasses at room temperature, it gave a median 0.8 of the measured value, and 0.65 to 1.1 for eight in ten. About a quarter of those were measured as diffusivities, which we multiplied by our own heat capacities. For 19 oxide and nitride films the median was 0.8 too, but that range was 0.5 to 1.6, and it predicted the changes between one laboratory's films no better than assuming none. In–Zn and In–Ga–Zn oxides read 0.45 to 0.75, and no oxide of Hf or Zr could be checked. Other temperatures are nearly unchecked, and the cold values can be much lower still, as Si₃N₄'s was at 100 K.", "at_300_k_w_per_m_k": 0.983, "along_x_y_and_z_at_300_k_w_per_m_k": [1.03, 0.951, 0.968], "by_temperature_w_per_m_k": {"100 K": 0.427, "150 K": 0.636, "200 K": 0.787, "250 K": 0.899, "300 K": 0.983, "400 K": 1.1, "500 K": 1.17, "600 K": 1.22}}, "dielectric_response": {"method": "Perturbation theory in r²SCAN+rVV10 by our DFT code, on a shifted 2×2×2 mesh, with the ions' part from the harmonic modes at Γ. One soft mode can dominate that part in a cell.", "known_error": "These weren't themselves checked against measurements. In 356 oxide cells both constants were a median 2% above those of a method in VASP, whose static constant erred by about 25% against measured oxides. That one was 1.6 to 1.8 times too high for five of nine films with much La or Zr, and only 0.4 to 0.6 of the four highest measured constants, those of Nb₂O₅, SrTa₂O₆, LaLuO₃ and a bismuth borate.", "electronic_dielectric_constant": 2.81, "static_dielectric_constant": 5.75, "mean_born_charges_e": {"Mg": 2.07, "N": -2.08, "O": -1.78, "Si": 3.12}}, "run_times": ["r²SCAN+rVV10 relaxation, perturbation theory with a field and Allen–Feldman sums in our DFT code (104 atoms): 449 s on 16 vCPUs (AMD EPYC)."]}